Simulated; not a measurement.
{"formula": "V6CoIr5", "space_group": "C2/m", "property": "orbital make-up of the electronic states", "method": {"name": "r²SCAN, with Löwdin's projections of the states", "program": "our DFT code", "known_error": "In our tests on 61 crystals, our DFT code and VASP agreed within 0.05 eV on a centre and 1 point on a share nine times in ten, but another choice of orbitals often changes a share by 10 to 60% of itself, and typically moves a centre by 0.1 eV, or by 0.3 for an early metal's d and 0.7 for a metal's p."}, "notes": ["Our DFT code projects the states on free atoms' orbitals, made orthogonal by Löwdin's method, and our own script averages over energy, so counts and shares are approximate.", "A shell's centre is the mean energy of the middle 80% of its filled states, over all its element's atoms, and its marks are the means around their 10% and 90% points. Its count includes its share of the bonds, so a formally empty shell has one too.", "Energies are from the Fermi level, and states are counted down to −12 eV, or −17 for V 3d. A shell may have gaps between its marks, so its centre is a mean and needn't be a level. Weight in a distant band can pull a mark far out, and the centre too.", "Densities of states are of both spins, and are converged to about 5%, except beside narrow peaks and in dips. Those at the Fermi level are averaged over about 0.1 eV, so beside a steep edge they take in its tail.", "The rest of the states lies in shells that aren't named, such as most elements' outer s, or in no orbital, as between the atoms. Most metals' empty p shells aren't projected on, so their neighbours' counts and shares take in part of that weight.", "These states are calculated without spin–orbit coupling, which would split Ir 5d.", "The remaining notes are on the crystal's structure and ground state.", "r²SCAN puts the magnetic metals Cr, Fe and Co too low in energy beside many of their compounds, so one that has been made can seem unstable, most of all where that element is among its competing phases.", "r²SCAN can give a metal moments that are too large, or that the real one lacks, and can choose the wrong order."], "values": {"filled_shells": {"V 3d": {"electrons_per_atom": 3.9, "centre_eV": -2.42, "lower_mark_eV": -5.3, "upper_mark_eV": -0.5}, "Co 3d": {"electrons_per_atom": 7.8, "centre_eV": -2.33, "lower_mark_eV": -4.3, "upper_mark_eV": -0.9}, "Ir 5d": {"electrons_per_atom": 7.9, "centre_eV": -3.88, "lower_mark_eV": -5.8, "upper_mark_eV": -1.6}}, "states_at_the_fermi_level_per_eV_per_atom": 0.52, "mean_states_per_eV_per_atom_in_ranges_from_the_fermi_level": {"−1.5 to 0 eV": 0.9, "−0.3 to 0 eV": 0.54, "0 to 0.3 eV": 0.64, "0 to 1.5 eV": 1.28}, "shares_at_the_fermi_level_percent": {"V 3d": 66, "Ir 5d": 18, "Co 3d": 7, "the rest": 9}, "states_at_the_fermi_level_per_eV_per_atom_of_its_element": {"V 3d": 0.68, "Co 3d": 0.43, "Ir 5d": 0.23}}, "structure": {"cell": {"a": 13.512, "b": 3.973, "c": 7.03, "beta": 121.16}, "sites": [["V", "4i", 0.1487, 0, 0.9057], ["V", "4i", 0.1789, 0, 0.4282], ["V", "4i", 0.4738, 0, 0.7316], ["Co", "2a", 0, 0, 0], ["Ir", "2c", 0, 0, 0.5], ["Ir", "4i", 0.3339, 0, 0.3048], ["Ir", "4i", 0.3353, 0, 0.8652]], "relaxed_in": "r²SCAN", "starting_structure": "a calculated one from the Alexandria database"}, "ground_state": {"method": "r²SCAN", "program": "our DFT code", "energy_above_hull_meV_per_atom": 49, "magnetic_order": "ferrimagnetic"}, "notes_on_the_results": {"notes": ["Within 1.5 eV of the Fermi level the density of states, per eV and atom and averaged over about 0.1 eV, is highest (1.81) at the upper end of that range. Within 1.5 eV of the Fermi level it is lowest (0.52) at the Fermi level.", "The remaining notes are on the crystal's structure and ground state.", "The crystal's relaxation began in space group Immm with 12 atoms in the primitive cell, and didn't keep that symmetry."]}, "run_times": {"this_property": ["Our DFT code, r²SCAN single point with density of states (12 atoms, 600 k-points, 3,564-point k-mesh for the density of states, spin-polarised): 4.4 min on 16 vCPUs (AMD EPYC)."]}}